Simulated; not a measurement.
{"subject": "Diffusion of one W adatom on two layers of pseudomorphic Mo on Ru(0001)", "series": ["Adatoms on two layers of pseudomorphic Mo on Ru(0001), in which the adatom changes", "W adatoms on Ru(0001), with a pseudomorphic cap beneath them, in which the cap changes"], "substrate": "The cell has Mo₃₂Ru₄₈ and one adatom, in 10.79 × 10.79 Å at 60°, and is 24.0 Å high. It was cut from the hcp crystal (a = 2.697 Å in r²SCAN+rVV10, and r²SCAN+rVV10's c/a of 1.577), with close-packed rows along x, and its lowest 32 atoms are held. The added element's arrangement is a chosen model, begun on the sites that continue the metal's own stacking, and wasn't compared with others, such as mixed, clustered or misfitted ones. The clean slab was relaxed in each semilocal method, also from one random shake, after which it distorted by up to 0.59 Å in r²SCAN+rVV10 (which lowers the cell by 1.24 eV). Each method keeps its own lowest structure, and the others' began from r²SCAN+rVV10's. The lowest site's slab was also relaxed without its adatom. That found nothing lower in r²SCAN+rVV10, PBEsol and RPBE, though in r²SCAN+rVV10, PBEsol and RPBE the whole top layer has moved with the adatom on it, which may depend on the cell's size. No other reconstruction was tried, whatever the real face does.", "method": {"r²SCAN+rVV10": "Plane-wave PAW in the DFT code, with a cutoff of 450 eV (the middle of a smooth one), 3 × 3 k-points centred on Γ, Gaussian smearing of 0.15 eV extrapolated to zero, and a dipole correction. Sites and saddles were run without spin, unless a test of each found a lower magnetic state. Each site and saddle is converged to 0.03 eV/Å on DFT's own forces, and each saddle's DFT curvature along its path is negative or nearly zero, unless a doubt says otherwise. Forces had an SCF tolerance of 1e-6 eV an atom, which is looser than the default. Each energy had the default, and the program's search for lower electronic states.", "PBEsol": "Converged in the same way at its own lattice constant (-0.2%), with a cutoff of 420 eV. Its points began at r²SCAN+rVV10's, and it had no search of its own for other sites or paths.", "RPBE": "Converged in the same way at its own lattice constant (+1.4%), with a cutoff of 420 eV. Its points began at r²SCAN+rVV10's, and it had no search of its own for other sites or paths.", "search": "The learned potential PET-MAD-S v1.6.0 and then PET-OMAD-S v1.0.0, corrected to this case's 356 r²SCAN+rVV10 points, proposed the structures. From 11 unlike places it found 19 sites and traced 62 paths between sites, and 16 exchanges with one surface atom, of which DFT followed the lowest if it came within about 0.6 eV of the hops. Every energy here is DFT's, but which sites a saddle joins, and the stability of each point in other directions, rest on that corrected potential. An exchange that DFT didn't follow can still end far below the adatom's lowest site.", "left_out": "The energies have no zero-point or thermal part, and no spin–orbit coupling. The cell is neutral, and the surface has no defects but those named."}, "known_errors": ["No measurement on a strained, capped, alloyed or partly covered metal was compared. Against 87 measured barriers on flat faces, mostly of metals, r²SCAN+rVV10's median error is 26% (0.08 eV), more often too high than too low, which misses our mark of 20%. Between cases that share an adatom or a substrate and differ by over 0.1 eV, it has the right order in 169 of 186 pairs, with a mean error of 47% of the mean difference. The measurements have errors too, and those of different laboratories sometimes differ severalfold. On the 67 that all three have, the median errors are 25% in r²SCAN+rVV10, 26% in PBEsol and 19% in RPBE.", "Against 26 measured adsorption energies of metal atoms, nearly all on metals, r²SCAN+rVV10's median error is 26% (0.53 eV; always guessing the measured median gives 15%), and it binds too strongly in 21. That misses our mark of 10%.", "A harder search from other starts, begun on another potential, was made for 24 random cases of this sort. It changed none of 31 barriers by over 0.03 eV, and 2 more had a value in only one of the searches. Rearranged structures are only met by chance, and it met one over 0.1 eV below the usual search's lowest in 1 of those cases. In one its lowest site was 1.6 eV (20%) higher.", "In 15 random cases on flat metals, two more layers with a finer k-mesh and more vacuum changed barriers by a mean of 0.01 eV (2% of their mean size) and at most 0.03 eV, and adsorption energies by a mean of 0.04 eV (1% or less of their mean size) and at most 0.14 eV. In 1 case the larger cell gave no barrier. In one more the two cells' lowest sites were unlike structures, 2.8 eV apart.", "In 11 random cases on flat metals, a wider cell changed barriers by a mean of 0.01 eV (3% of their mean size) and at most 0.07 eV, and adsorption energies by a mean of 0.04 eV (1% of their mean size) and at most 0.11 eV. In one more the two cells' lowest sites were unlike structures, 1.1 eV apart."], "meanings": "An adsorption energy is from the clean slab and the free atom, and is negative where the atom binds. A barrier for hopping is the highest saddle on the lowest route that was found from the adatom's lowest site to a copy of it, less that site's energy. A structure counts as rearranged, and not as a site, if an atom of the slab has left its place, or if the adatom lies over 2 Å below where it would touch the slab from above (by covalent radii).", "doubts": ["Some of these results are doubtful; see the notes after them."], "energies_eV": {"adsorption energy": {"r²SCAN+rVV10": -6.171, "PBEsol": -7.0, "RPBE": -5.789}}, "not_found": ["The barrier for hopping in the easiest direction isn't given in r²SCAN+rVV10, PBEsol and RPBE, as r²SCAN+rVV10's lowest route is at its top mostly a shift of the whole reconstructed layer, and not a move of the adatom. That route's top lies 0.41, 0.33 and 0.34 eV above the site.", "The barrier for hopping in any other direction isn't given in r²SCAN+rVV10, PBEsol and RPBE, as r²SCAN+rVV10's lowest route is at its top mostly a shift of the whole reconstructed layer, and not a move of the adatom. That route's top lies 0.51, 0.37 and 0.40 eV above the site."], "agreement_between_methods": ["The adsorption energy spans 1.211 eV among these 3 methods, or 19% of their mean size.", "They agree on the sign of each energy that more than one of them gives."], "sites_and_saddles_in_r²SCAN+rVV10": {"lowest site": {"nearest_neighbours_A": "2 Mo at 2.41, 1 Mo at 2.63, 1 Mo at 2.79", "height_over_the_clean_slab's_outermost_atom_A": 1.77, "most_displaced_atom_of_the_slab": "Mo, by 1.07 Å, with its neighbours 1 Mo at 2.48, 1 Mo at 2.53, 1 Mo at 2.67, 1 Mo at 2.70, 1 Mo at 2.71, 1 Mo at 2.79, 1 Mo at 2.95 Å", "adatom's_Bader_charge_e": -0.11, "adatom's_Hirshfeld_moment_muB": 0.0, "change_in_the_work_function_eV": -0.6, "atoms_around_the_adatom_A": "W 0.00 0.00 0.00; Mo 0.52 -1.49 -1.81; Mo -0.69 1.37 -1.85; Mo 1.82 0.90 -1.67; Mo -1.95 -1.03 -1.71; Mo 3.02 -1.82 -1.80; Mo -3.51 0.96 -1.78; Mo 0.15 0.15 -4.12; Mo 0.77 3.66 -1.83"}, "saddle of the hop in the easiest direction, whose barrier isn't given": {"energy_over_the_lowest_site_eV": 0.414, "nearest_neighbours_A": "1 Mo at 2.36, 1 Mo at 2.46, 1 Mo at 2.49", "height_over_the_clean_slab's_outermost_atom_A": 1.68, "most_displaced_atom_of_the_slab": "Mo, by 1.12 Å, with its neighbours 1 Mo at 2.46, 1 Mo at 2.56, 1 Mo at 2.61, 1 Mo at 2.64, 1 Mo at 2.70, 1 Mo at 2.84, 1 Mo at 2.94 Å", "adatom's_Bader_charge_e": -0.12, "adatom's_Hirshfeld_moment_muB": 0.0, "change_in_the_work_function_eV": -0.52, "adatom's_rough_share_of_the_motion_along_the_path": 0.21, "atoms_around_the_adatom_A": "W 0.00 0.00 0.00; Mo 1.12 -0.82 -1.91; Mo -1.80 -0.39 -1.63; Mo -0.16 1.83 -1.69; Mo -0.54 -2.81 -1.52; Mo 2.47 1.43 -1.64; Mo -3.04 1.86 -1.67"}, "saddle of the hop in another direction, whose barrier isn't given": {"energy_over_the_lowest_site_eV": 0.505, "nearest_neighbours_A": "1 Mo at 2.39, 1 Mo at 2.43, 1 Mo at 2.48", "height_over_the_clean_slab's_outermost_atom_A": 1.76, "most_displaced_atom_of_the_slab": "Mo, by 1.16 Å, with its neighbours 1 Mo at 2.59, 1 Mo at 2.61, 1 Mo at 2.69, 1 Mo at 2.70, 1 Mo at 2.73, 2 Mo at 2.79, 1 Mo at 2.94 Å", "adatom's_Bader_charge_e": -0.09, "adatom's_Hirshfeld_moment_muB": 0.0, "change_in_the_work_function_eV": -0.52, "adatom's_rough_share_of_the_motion_along_the_path": 0.09, "atoms_around_the_adatom_A": "W 0.00 0.00 0.00; Mo 1.35 0.85 -1.78; Mo -1.55 0.36 -1.84; Mo 0.02 -1.83 -1.68; Mo -0.33 2.88 -1.72; Mo 2.54 -1.63 -1.68; Mo -2.63 -2.22 -1.84; Mo 0.06 0.04 -4.11"}, "other site 1": {"energy_over_the_lowest_site_eV": 0.0, "place": "a bridge", "nearest_neighbours_A": "2 Mo at 2.41, 1 Mo at 2.63, 1 Mo at 2.79", "height_over_the_clean_slab's_outermost_atom_A": 1.77, "most_displaced_atom_of_the_slab": "Mo, by 0.70 Å", "adatom's_Bader_charge_e": -0.11, "adatom's_Hirshfeld_moment_muB": 0.0, "change_in_the_work_function_eV": -0.6, "atoms_around_the_adatom_A": "W 0.00 0.00 0.00; Mo 1.03 1.21 -1.81; Mo -0.84 -1.28 -1.85; Mo -1.69 1.13 -1.67; Mo 1.86 -1.17 -1.71; Mo 0.07 3.53 -1.80; Mo 0.92 -3.52 -1.78; Mo -0.20 0.06 -4.12; Mo -3.55 -1.16 -1.83"}, "other site 2": {"energy_over_the_lowest_site_eV": 0.0, "nearest_neighbours_A": "2 Mo at 2.41, 1 Mo at 2.64, 1 Mo at 2.78", "height_over_the_clean_slab's_outermost_atom_A": 1.77, "most_displaced_atom_of_the_slab": "Mo, by 1.07 Å, with its neighbours 1 Mo at 2.44, 1 Mo at 2.51, 1 Mo at 2.67, 1 Mo at 2.70, 1 Mo at 2.71, 1 Mo at 2.75, 1 Mo at 2.91 Å", "adatom's_Bader_charge_e": -0.11, "adatom's_Hirshfeld_moment_muB": 0.0, "change_in_the_work_function_eV": -0.6, "atoms_around_the_adatom_A": "W 0.00 0.00 0.00; Mo 1.56 0.27 -1.81; Mo -1.53 -0.10 -1.86; Mo 0.14 -2.04 -1.67; Mo -0.07 2.19 -1.71; Mo 3.10 -1.72 -1.80; Mo -2.58 2.55 -1.78; Mo -0.05 -0.21 -4.12; Mo -2.77 -2.51 -1.83"}, "other site 3": {"energy_over_the_lowest_site_eV": 0.0, "nearest_neighbours_A": "2 Mo at 2.41, 1 Mo at 2.64, 1 Mo at 2.78", "height_over_the_clean_slab's_outermost_atom_A": 1.77, "most_displaced_atom_of_the_slab": "Mo, by 1.02 Å, with its neighbours 1 Mo at 2.44, 1 Mo at 2.51, 1 Mo at 2.67, 1 Mo at 2.70, 1 Mo at 2.71, 1 Mo at 2.75, 1 Mo at 2.91 Å", "adatom's_Bader_charge_e": -0.11, "adatom's_Hirshfeld_moment_muB": 0.0, "change_in_the_work_function_eV": -0.6, "atoms_around_the_adatom_A": "W 0.00 0.00 0.00; Mo 0.54 -1.49 -1.81; Mo -0.69 1.37 -1.86; Mo 1.83 0.90 -1.67; Mo -1.94 -1.03 -1.71; Mo 3.03 -1.82 -1.80; Mo -3.51 0.96 -1.78; Mo 0.15 0.15 -4.12; Mo 0.78 3.66 -1.83"}}, "clean_surface": {"work_function_eV": {"r²SCAN+rVV10": 5.18, "PBEsol": 5.07, "RPBE": 4.79}, "top_layer's_d_band_centre_from_the_Fermi_level_eV": {"r²SCAN+rVV10": {"Mo": -0.12}}}, "free_atom": {"moment_muB": {"r²SCAN+rVV10": 6.0, "PBEsol": 6.0, "RPBE": 6.0}, "note": "Each is that method's lowest state, while the real atom has 4 unpaired electrons (by ASE's table)."}, "notes_on_the_results": {"doubts": ["At the lowest site one of the slab's atoms has moved by 1.1 Å, so the adatom is partly embedded or the surface has buckled under it.", "At the other site 1 an atom far from the adatom has moved by 0.6 Å, so its energy probably depends on the cell's size."]}, "run_times": ["r²SCAN+rVV10 relaxation of a bulk metal in the DFT code (2 atoms): 12 s on 8 vCPUs (AMD EPYC).", "r²SCAN+rVV10 relaxation of a clean slab (80 atoms): 664 s on 16 vCPUs (AMD EPYC).", "search for sites and paths on the learned potential PET-MAD-S v1.6.0 (81 atoms): 4,468 s on 8 vCPUs (Intel Xeon).", "r²SCAN+rVV10 single points that steer the search in the DFT code, 42 runs (81 atoms): 44 to 804 s each on 16 vCPUs (AMD EPYC, AMD EPYC 9755, Intel Xeon).", "search for sites and paths on the learned potential PET-OMAD-S v1.0.0, corrected to the DFT points so far, 23 runs (81 atoms): 815 to 3,054 s each on 16 vCPUs (AMD EPYC, Intel Xeon).", "r²SCAN+rVV10 points that settle a minimum, and its search for lower states, in the DFT code, 12 runs (81 atoms): 751 to 1,705 s each on 16 vCPUs (AMD EPYC, Intel Xeon).", "r²SCAN+rVV10 points that settle a saddle, and its search for lower states, in the DFT code, 24 runs (81 atoms): 796 to 2,556 s each on 16 vCPUs (AMD EPYC, Intel Xeon).", "r²SCAN+rVV10 single point of a clean slab, with the search for lower states, in the DFT code (80 atoms): 643 s on 16 vCPUs (AMD EPYC).", "r²SCAN+rVV10 states of a free atom in the DFT code (1 atoms): 31 s on 8 vCPUs (AMD EPYC).", "PBEsol relaxation of a bulk metal in the DFT code (2 atoms): 8 s on 8 vCPUs (AMD EPYC).", "PBEsol relaxation of a clean slab, 2 runs (80 atoms): 49 to 281 s each on 16 vCPUs (AMD EPYC).", "PBEsol single point of a clean slab, with the search for lower states, in the DFT code (80 atoms): 329 s on 16 vCPUs (Intel Xeon).", "PBEsol states of a free atom in the DFT code (1 atoms): 13 s on 8 vCPUs (AMD EPYC).", "PBEsol points that settle a saddle, and its search for lower states, in the DFT code, 5 runs (81 atoms): 220 to 1,001 s each on 16 vCPUs (AMD EPYC, Intel Xeon).", "PBEsol points that settle a minimum, and its search for lower states, in the DFT code, 3 runs (81 atoms): 371 to 533 s each on 16 vCPUs (AMD EPYC, Intel Xeon).", "RPBE relaxation of a bulk metal in the DFT code (2 atoms): 8 s on 8 vCPUs (AMD EPYC).", "RPBE relaxation of a clean slab, 2 runs (80 atoms): 49 to 347 s each on 16 vCPUs (AMD EPYC).", "RPBE single point of a clean slab, with the search for lower states, in the DFT code (80 atoms): 606 s on 16 vCPUs (Intel Xeon).", "RPBE states of a free atom in the DFT code (1 atoms): 13 s on 8 vCPUs (AMD EPYC).", "RPBE points that settle a saddle, and its search for lower states, in the DFT code, 5 runs (81 atoms): 466 to 1,070 s each on 16 vCPUs (AMD EPYC, Intel Xeon).", "RPBE points that settle a minimum, and its search for lower states, in the DFT code, 3 runs (81 atoms): 405 to 552 s each on 16 vCPUs (AMD EPYC, Intel Xeon).", "r²SCAN+rVV10 single points that steer the search in the DFT code, 5 runs (81 atoms): 12 to 18 s each on one H100.", "r²SCAN+rVV10 points that settle a saddle, and its search for lower states, in the DFT code, 7 runs (81 atoms): 28 to 141 s each on one H100.", "r²SCAN+rVV10 points that settle a minimum, and its search for lower states, in the DFT code, 7 runs (81 atoms): 53 to 112 s each on one H100.", "PBEsol points that settle a saddle, and its search for lower states, in the DFT code, 5 runs (81 atoms): 43 to 64 s each on one H100.", "RPBE points that settle a saddle, and its search for lower states, in the DFT code, 5 runs (81 atoms): 40 to 57 s each on one H100.", "r²SCAN+rVV10 relaxation of a clean slab (80 atoms): 16 s on one H100.", "r²SCAN+rVV10 single point of a clean slab, with the search for lower states, in the DFT code (80 atoms): 37 s on one H100.", "PBEsol relaxation of a clean slab (80 atoms): 11 s on one H100.", "PBEsol single point of a clean slab, with the search for lower states, in the DFT code (80 atoms): 22 s on one H100.", "RPBE relaxation of a clean slab (80 atoms): 20 s on one H100.", "RPBE single point of a clean slab, with the search for lower states, in the DFT code (80 atoms): 23 s on one H100."]}